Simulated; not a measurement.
{"subject": "Diffusion of one Ir adatom on TiN(111), with a full layer of NH in the places of the next N", "series": ["Adatoms on TiN(111), with a full layer of NH in the places of the next N, in which the adatom changes"], "substrate": "The cell has Ti₄₈H₁₂N₄₈O₁₂ and one adatom, in 10.35 × 10.35 Å at 120°, and is 25.9 Å high. The slab was cut from the bulk crystal, with 7 atomic layers, of which 4 are Ti. The lowest 3 are held at the bulk's places. A held layer of O covers its back. Its lattice constants are r²SCAN+rVV10's. The full, ordered layer is an idealised ending. The clean slab was relaxed in each semilocal method, also from one random shake, which found nothing lower by over 0.02 eV.", "method": {"r²SCAN+rVV10": "Plane-wave PAW in the DFT code, with a cutoff of 570 eV (the middle of a smooth one), 3 × 3 k-points centred on Γ, Gaussian smearing of 0.15 eV extrapolated to zero, and a dipole correction. Spin is collinear, with a free moment. Each site and saddle is converged to 0.03 eV/Å on DFT's own forces, and each saddle's DFT curvature along its path is negative or nearly zero, unless a doubt says otherwise. Forces had an SCF tolerance of 1e-6 eV an atom, which is looser than the default. Each energy had the default, and the program's search for lower electronic states.", "rev-vdW-DF2": "Converged in the same way in the same cell, with a cutoff of 510 eV. Its points began at r²SCAN+rVV10's, and it had no search of its own for other sites or paths.", "RPBE": "Converged in the same way in the same cell, with a cutoff of 510 eV. Its points began at r²SCAN+rVV10's, and it had no search of its own for other sites or paths.", "search": "The learned potential PET-MAD-S v1.6.0, corrected to this case's 218 r²SCAN+rVV10 points, proposed the structures. From 6 unlike places it found 16 sites and traced 63 paths between sites. Exchange with the surface's atoms isn't covered. Every energy here is DFT's, but which sites a saddle joins, and the stability of each point in other directions, rest on that corrected potential. Two uncorrected potentials also relaxed starts on and between the surface's caps. DFT tried 1 proposal of theirs, which gave no site under the lowest until then.", "left_out": "The energies have no zero-point or thermal part, and no spin–orbit coupling. The cell is neutral, and the surface has no defects but those named."}, "known_errors": ["Against 87 measured barriers on flat faces, mostly of metals, r²SCAN+rVV10's median error is 26% (0.08 eV), more often too high than too low, which misses our mark of 20%. Between cases that share an adatom or a substrate and differ by over 0.1 eV, it has the right order in 169 of 186 pairs, with a mean error of 47% of the mean difference. The measurements have errors too, and those of different laboratories sometimes differ severalfold. Only 9 of them aren't on metals (Ge(001), Si(001), TiO2(110), graphene), and there the median error is 31% (0.09 eV), or 26% in PBEsol.", "Against 26 measured adsorption energies of metal atoms, nearly all on metals, r²SCAN+rVV10's median error is 26% (0.53 eV; always guessing the measured median gives 15%), and it binds too strongly in 21. That misses our mark of 10%.", "A harder search from other starts, begun on another potential, was made for 19 random cases of this sort (4 slower ones, on the less symmetric faces above all, had not ended, and may do worse). It changed 1 of 18 barriers by over 0.03 eV (+0.12 eV), and 3 more had a value in only one of the searches. Rearranged structures are only met by chance, and it met one over 0.1 eV below the usual search's lowest in 4 of those cases. In one its lowest site was 0.1 eV (3%) lower.", "Thicker or wider slabs of this sort weren't tried with an adatom."], "meanings": "An adsorption energy is from the clean slab and the free atom, and is negative where the atom binds. A barrier for hopping is the highest saddle on the lowest route that was found from the adatom's lowest site to a copy of it, less that site's energy. A structure counts as rearranged, and not as a site, if an atom of the slab has left its place, or if the adatom lies over 2 Å below where it would touch the slab from above (by covalent radii). Hydrogen isn't counted in that height, and at a site the hydrogens may have turned, and one may have left its atom, by up to 4.2 Å.", "doubts": ["Some of these results are doubtful; see the notes after them."], "energies_eV": {"adsorption energy": {"r²SCAN+rVV10": -3.987, "rev-vdW-DF2": -4.409, "RPBE": -3.178}, "adsorption energy in the rearranged structure": {"r²SCAN+rVV10": -5.797}}, "not_found": ["r²SCAN+rVV10 has no barrier for hopping in the easiest direction, as it didn't converge on a saddle at the top of the path.", "The barrier for hopping in any other direction isn't given in r²SCAN+rVV10, rev-vdW-DF2 and RPBE, as r²SCAN+rVV10's lowest route runs below the site from which it starts, by 0.43 eV on the corrected potential, so the atom may be trapped on the way. That route's top lies 0.65, 0.81 and 0.48 eV above the site."], "agreement_between_methods": ["The adsorption energy spans 1.231 eV among these 3 methods, or 32% of their mean size.", "They agree on the sign of each energy that more than one of them gives."], "sites_and_saddles_in_r²SCAN+rVV10": {"lowest site": {"nearest_neighbours_A": "1 H at 1.60, 1 N at 1.93, 1 N at 2.02, 1 N at 2.12, 1 Ti at 2.51, 1 H at 2.52, 1 H at 2.54, 1 Ti at 2.62, 1 Ti at 2.73", "height_over_the_clean_slab's_outermost_atom_A": -0.1, "most_displaced_atom_of_the_slab": "H, by 1.73 Å, with its neighbours 1 Ir at 1.60 Å", "adatom's_Bader_charge_e": 0.42, "adatom's_Hirshfeld_moment_muB": 0.0, "change_in_the_work_function_eV": 0.65, "atoms_around_the_adatom_A": "Ir 0.00 0.00 0.00; H 1.29 -0.04 0.94; N 0.64 -1.64 -0.80; N 0.59 1.80 -0.69; N -1.95 0.09 -0.83; Ti 1.55 0.07 -1.97; H -2.52 0.09 0.02; H 0.95 2.36 0.08; Ti -1.05 -1.46 -1.90; Ti -1.06 1.63 -1.91; N -0.22 0.09 -3.19; H 3.20 0.08 0.08; N 3.28 0.09 -0.93; H -1.94 -2.96 0.10; N -1.97 -2.94 -0.91; H -1.95 3.15 0.11; Ti 1.47 -2.85 -1.90; N -1.96 3.11 -0.90; Ti 1.51 3.09 -2.01"}, "saddle of the hop in another direction, whose barrier isn't given": {"energy_over_the_lowest_site_eV": 0.653, "nearest_neighbours_A": "1 H at 1.57, 1 N at 1.82", "height_over_the_clean_slab's_outermost_atom_A": 0.82, "most_displaced_atom_of_the_slab": "H, by 2.03 Å, with its neighbours 1 Ir at 1.57 Å", "adatom's_Bader_charge_e": 0.16, "adatom's_Hirshfeld_moment_muB": 0.78, "cell's_moment_muB": 1.01, "change_in_the_work_function_eV": 1.1, "adatom's_rough_share_of_the_motion_along_the_path": 0.73, "atoms_around_the_adatom_A": "Ir 0.00 0.00 0.00; H 1.32 0.00 0.84; N 0.16 0.00 -1.81; H -2.37 -1.51 -0.82; H -2.37 1.52 -0.82; H 0.13 -2.82 -0.84; H 0.13 2.83 -0.84; H 2.61 -1.40 -0.83; H 2.61 1.41 -0.83; Ti -1.57 0.00 -2.91; N -2.44 -1.51 -1.83; N -2.44 1.51 -1.83; Ti 1.01 -1.48 -2.92; Ti 1.01 1.49 -2.92; N 0.14 -2.99 -1.85; N 0.14 3.00 -1.85; N 2.74 -1.48 -1.84; N 2.74 1.49 -1.84"}, "other site 1": {"energy_over_the_lowest_site_eV": 0.033, "nearest_neighbours_A": "1 H at 1.62, 2 N at 2.00, 1 N at 2.02, 2 H at 2.54, 1 Ti at 2.55, 2 Ti at 2.60", "height_over_the_clean_slab's_outermost_atom_A": -0.13, "most_displaced_atom_of_the_slab": "H, by 3.17 Å, with its neighbours 1 Ir at 1.62 Å", "adatom's_Bader_charge_e": 0.45, "adatom's_Hirshfeld_moment_muB": 0.0, "change_in_the_work_function_eV": 0.65, "atoms_around_the_adatom_A": "Ir 0.00 0.00 0.00; H 1.23 0.00 1.06; N 0.74 -1.72 -0.68; N 0.74 1.72 -0.68; N -1.82 0.00 -0.87; H 1.10 2.29 0.10; H 1.10 -2.29 0.10; Ti 1.68 0.00 -1.92; Ti -0.96 -1.53 -1.88; Ti -0.96 1.53 -1.88; N -0.07 0.00 -3.17; H 3.34 0.00 0.14; N 3.40 0.00 -0.87; H -1.81 -3.04 0.13; H -1.81 3.04 0.13; N -1.83 -3.03 -0.89; N -1.83 3.03 -0.89; Ti -3.42 0.00 -1.86; Ti 1.64 -3.01 -1.99; Ti 1.64 3.01 -1.99"}, "rearranged structure": {"energy_over_the_lowest_site_eV": -1.81, "nearest_neighbours_A": "1 H at 1.59, 2 H at 1.60, 2 N at 2.09, 1 N at 2.17, 1 H at 2.51, 1 Ti at 2.67, 1 Ti at 2.75, 1 Ti at 2.76", "height_over_the_clean_slab's_outermost_atom_A": 0.14, "most_displaced_atom_of_the_slab": "H, by 5.83 Å, with its neighbours 1 Ir at 1.60 Å", "adatom's_Bader_charge_e": 0.6, "adatom's_Hirshfeld_moment_muB": 0.0, "change_in_the_work_function_eV": 1.59, "atoms_around_the_adatom_A": "Ir 0.00 0.00 0.00; H 1.26 0.00 0.96; H -0.56 -1.06 1.07; H -0.55 1.06 1.07; N 0.81 -1.54 -1.16; N 0.80 1.55 -1.16; N -1.89 0.00 -1.08; H -2.50 -0.01 -0.27; Ti 1.62 0.02 -2.13; Ti -0.93 -1.49 -2.12; Ti -0.94 1.50 -2.12; H 3.30 0.01 -0.17; N -0.12 0.01 -3.43; H -1.79 2.98 -0.14; H -1.80 -2.99 -0.14; N 3.38 0.02 -1.18; N -1.83 -2.99 -1.15; N -1.85 3.00 -1.16; Ti 1.60 -2.89 -2.15; Ti 1.57 2.97 -2.09"}}, "clean_surface": {"work_function_eV": {"r²SCAN+rVV10": 2.51, "rev-vdW-DF2": 2.86, "RPBE": 2.53}, "top_layer's_d_band_centre_from_the_Fermi_level_eV": {"r²SCAN+rVV10": {"Ti": 1.07}}}, "free_atom": {"moment_muB": {"r²SCAN+rVV10": 3.0, "rev-vdW-DF2": 3.0, "RPBE": 3.0}}, "notes_on_the_results": {"doubts": ["The search in r²SCAN+rVV10 ended with a site or path that DFT hadn't converged and that might change a barrier.", "r²SCAN+rVV10 converged on a lower minimum than the one given, which the search's last paths don't include, so it may have missed a lower site.", "The search met a structure in which the atom has gone beneath the surface, or displaced or reacted with its atoms, and which is 1.81 eV lower in r²SCAN+rVV10. So any barriers are those of a metastable adatom, and the barrier to that structure, which wasn't calculated, may be lower.", "In r²SCAN+rVV10 a path between sites that is lower than the hop leads down into a rearranged structure, on the corrected potential. It wasn't counted as a hop, so the atom may well sink or react before it hops, and no rates are given.", "At the lowest site one N–H bond has gone from 1.01 to 2.45 Å, with that H 1.60 Å from the adatom. So the adsorption energy includes a partial or whole reaction with the surface, and a hop may break and remake such bonds."]}, "run_times": ["r²SCAN+rVV10 relaxation of a clean slab (120 atoms): 717 s on 16 vCPUs (AMD EPYC).", "search for sites and paths on the learned potential PET-MAD-S v1.6.0 (121 atoms): 325 s on 8 vCPUs (AMD EPYC).", "r²SCAN+rVV10 single points that steer the search in the DFT code, 47 runs (121 atoms): 121 to 1,245 s each on 16 vCPUs (AMD EPYC, AMD EPYC 9755, AMD EPYC 9R45, Intel Xeon, Intel Xeon 6975P-C, Intel Xeon Platinum 8259CL, Intel Xeon Platinum 8488C).", "search for sites and paths on the learned potential PET-MAD-S v1.6.0, corrected to the DFT points so far (121 atoms): 5,471 s on 8 vCPUs (AMD EPYC).", "search for sites and paths on the learned potential PET-MAD-S v1.6.0, corrected to the DFT points so far, 11 runs (121 atoms): 3,868 to 10,211 s each on 16 vCPUs (AMD EPYC, Intel Xeon).", "r²SCAN+rVV10 points that settle a minimum, and its search for lower states, in the DFT code, 6 runs (121 atoms): 919 to 3,535 s each on 16 vCPUs (AMD EPYC 9755, Intel Xeon).", "r²SCAN+rVV10 points that settle a saddle, and its search for lower states, in the DFT code, 16 runs (121 atoms): 875 to 4,625 s each on 16 vCPUs (AMD EPYC, AMD EPYC 9755, Intel Xeon, Intel Xeon 6975P-C, Intel Xeon Platinum 8375C).", "search for sites between the caps, on the learned potential PET-MAD-S v1.6.0 (121 atoms): 114 s on 16 vCPUs (Intel Xeon).", "search for sites between the caps, on the learned potential PET-OMAD-S v1.0.0 (121 atoms): 104 s on 16 vCPUs (AMD EPYC).", "r²SCAN+rVV10 single points that steer the search in the DFT code (121 atoms): 19 s on one H100.", "r²SCAN+rVV10 points that settle a saddle, and its search for lower states, in the DFT code (121 atoms): 162 s on one H100.", "r²SCAN+rVV10 single point of a clean slab, with the search for lower states, in the DFT code (120 atoms): 526 s on 16 vCPUs (AMD EPYC).", "r²SCAN+rVV10 states of a free atom in the DFT code (1 atoms): 242 s on 8 vCPUs (AMD EPYC).", "r²SCAN+rVV10 single points for the adatom's vibrations in the DFT code, 2 runs (121 atoms): 30 to 51 s each on one H100.", "rev-vdW-DF2 relaxation of a clean slab, 2 runs (120 atoms): 29 to 290 s each on 16 vCPUs (AMD EPYC).", "rev-vdW-DF2 single point of a clean slab, with the search for lower states, in the DFT code (120 atoms): 359 s on 16 vCPUs (AMD EPYC).", "rev-vdW-DF2 states of a free atom in the DFT code (1 atoms): 81 s on 8 vCPUs (AMD EPYC).", "rev-vdW-DF2 points that settle a minimum, and its search for lower states, in the DFT code (121 atoms): 63 s on one H100.", "rev-vdW-DF2 points that settle a saddle, and its search for lower states, in the DFT code (121 atoms): 64 s on one H100.", "RPBE relaxation of a clean slab, 2 runs (120 atoms): 26 to 281 s each on 16 vCPUs (AMD EPYC).", "RPBE single point of a clean slab, with the search for lower states, in the DFT code (120 atoms): 257 s on 16 vCPUs (AMD EPYC).", "RPBE states of a free atom in the DFT code (1 atoms): 68 s on 8 vCPUs (AMD EPYC).", "RPBE points that settle a minimum, and its search for lower states, in the DFT code (121 atoms): 96 s on one H100.", "RPBE points that settle a saddle, and its search for lower states, in the DFT code (121 atoms): 60 s on one H100."]}